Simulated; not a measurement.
{"formula": "La2Pd3CuSi4", "space_group": "P-4m2", "property": "electric field gradients and quadrupole couplings", "method": {"name": "r²SCAN", "program": "our DFT code", "known_error": "In our tests on 74 crystals, 83 quadrupole couplings of various elements lay typically 10% from the measured ones, and within 25% four times in five, though small ones can be far off."}, "notes": ["The gradients are for atoms at rest. Vzz is the tensor's principal value of largest size. A coupling is the size of eQVzz/h, for the isotope's tabulated quadrupole moment Q (Stone, IAEA, INDC(NDS)-0833, 2021). A site's number counts its element's sites in the structure's order."], "caution": "Some of these results are doubtful; see the notes after them.", "structure": {"cell": {"a": 4.258, "c": 9.986}, "sites": [["La", "2g", 0, 0.5, 0.25], ["Pd", "1a", 0, 0, 0], ["Pd", "2g", 0, 0.5, 0.621], ["Cu", "1b", 0.5, 0.5, 0], ["Si", "1c", 0.5, 0.5, 0.5], ["Si", "1d", 0, 0, 0.5], ["Si", "2g", 0, 0.5, 0.8725]], "relaxed_in": "r²SCAN", "starting_structure": "a calculated one from the Alexandria database"}, "values": {"sites": {"La": {"Vzz_1e21_V_per_m2": 4.46, "asymmetry": 0.4, "isotope": "139La", "quadrupole_coupling_size_MHz": 22.2, "highest_NQR_line_MHz": 4.69}, "Pd1": {"Vzz_1e21_V_per_m2": -0.72, "asymmetry": 0.0, "isotope": "105Pd", "quadrupole_coupling_size_MHz": 11.5, "highest_NQR_line_MHz": 3.46}, "Pd2": {"Vzz_1e21_V_per_m2": -0.71, "asymmetry": 0.65, "isotope": "105Pd", "quadrupole_coupling_size_MHz": 11.4, "highest_NQR_line_MHz": 3.19}, "Cu": {"Vzz_1e21_V_per_m2": -0.83, "asymmetry": 0.0, "Vzz_axis": "along c", "isotope": "63Cu", "quadrupole_coupling_size_MHz": 4.4, "highest_NQR_line_MHz": 2.2}, "Si1": {"Vzz_1e21_V_per_m2": -4.0, "asymmetry": 0.0}, "Si2": {"Vzz_1e21_V_per_m2": -3.77, "asymmetry": 0.0}, "Si3": {"Vzz_1e21_V_per_m2": 1.05, "asymmetry": 0.16}}}, "ground_state": {"method": "r²SCAN", "program": "our DFT code", "energy_above_hull_meV_per_atom": 31, "magnetic_order": "none"}, "notes_on_the_results": {"notes": ["By Löwdin's projections, Cu's d orbitals hold 9.68 electrons, and dxy + dx²−y² − (dxz + dyz)/2 − dz² is +0.01, with z along the axis of Vzz. These counts move charge from anions to cations, so they compare only between sites with like neighbours, and to about 0.03 electron. A positive imbalance makes Vzz more positive, but uneven p orbitals, which aren't counted, often outweigh it.", "The gradient at Pd1 and Pd2 is what is left of large parts that cancel. In our repeats of gradients over 0.3 × 10²¹ V/m² that passed our other checks, our DFT code's and VASP's sizes differed by over a quarter at 3 of 36 sites of Pd and 12 of 55 of Pt.", "At La, Pd1, Pd2, Si1, Si2 and Si3, a coarser mesh of k-points may change the gradient by up to a quarter, or by 0.04 × 10²¹ V/m² where it is small."]}, "run_times": {"this_property": ["Our DFT code, r²SCAN single point with electric field gradients (10 atoms, 2,250 k-points): 29 s on 16 vCPUs (AMD EPYC).", "Our DFT code, r²SCAN single point with electric field gradients (10 atoms, 1,024 k-points): 46 s on 4 vCPUs (AMD EPYC).", "Our DFT code, r²SCAN single point (10 atoms, 486 k-points): 39 s on 4 vCPUs (AMD EPYC).", "Together these used 13 vCPU-minutes."]}}